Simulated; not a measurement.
{"material": "amorphous Y₂O₃", "defect": "Hf in place of Y", "method": "These results are calculated by density functional theory, in the hybrid HSE06 unless a key names another functional. The film is modelled by 6 periodic cells, with no surface, which were chosen from 12 for a low energy and a wide gap. First the learned potential PET-MAD-S 1.6 quenched them from the melt at about 600 K/ps, with springs to keep hot anions from pairing. r²SCAN then aged each by keeping whichever of over 100 local disturbances lowered it, and r²SCAN+rVV10 relaxed it to zero stress. Plain r²SCAN then relaxed its atoms once more. Each site is a random Y atom of a cell. The film only relaxes about the defect, and isn't melted or annealed with it, so an impurity that was there during growth may be bonded otherwise. Our plane-wave PAW DFT code relaxed each charge at fixed volume and spin, first in r²SCAN (500 eV) from distorted starts and from the neighbouring charges' structures, and then in HSE06 (450 eV) from the best of those, at the k-point (¼, ¼, ¼), with Γ too for the band edges. Spin–orbit coupling and zero-point motion are left out. Charged cells have Kumagai and Oba's correction, and vertical levels that of Gake et al., both in our own code, with the film's dielectric constants from perturbation theory in r²SCAN, at Γ in one to three of its cells.", "known_error": "In our tests, mostly on vacancies, H and main-group guests in oxides and nitrides, a site's thermodynamic level in HSE06 moved by 0.05 eV in VASP at the same structures (root mean square), by 0.2 in a cell four times as large, and by 0.2 with 60% more starts, which moved a mean of six sites by 0.1. Most hardly moved, and a few by 1 eV or more. Those starts moved HSE06's vertical levels by 0.4 eV, and formation energies in both HSE06 and r²SCAN by 0.2, apart from two sites in Si₃N₄. Where we compared them, HSE06's gaps of such cells lay from about 1.5 eV under measured ones (SiO₂ and AlN) to about 1 over (Nb₂O₅), so whether a level near an edge is in a real film's gap isn't settled.", "check_against_measurements": "In HSE06, eleven vertical levels in amorphous oxides were 0.9 eV from measured absorption, photoemission and detrapping energies (root mean square), which misses our bar of 0.6, though an absorption also has the attraction that these leave out. The error in a change was 1.2 eV, against 2.1 for predicting none. HSE06's thermodynamic levels in two silicate glasses failed against redox potentials in melts: under 80% of pairs were in order, and changes were worse than predicting none. A melt compensates each charge and these cells don't, and the errors follow the defect's charge, by about 1 eV for each unit.", "definitions": "A level is the Fermi level at which two relaxed charges are equal in energy, whatever barrier lies between them. A vertical level keeps the atoms of its first charge, and has no attraction between electron and hole. Each method's edges are its own highest filled and lowest empty levels of the same cell with nothing added. They can be tail states, and they and the film's own traps can lie on the miscoordinated atoms that a fast quench leaves. U is the level at which a charge gains an electron less that at which it loses one. It is given only at sites where every carrier is on or beside the defect, and the spin on the Hf changes in both steps with no bond between anions made or broken, so its mean needn't be the difference of the mean levels. A carrier counts as spread if under about half of it lies in a sphere of 15 atoms' volume. So small a cell can't hold a shallow, hydrogen-like state. A state with no unpaired electron is spin-restricted. Each method has its own state of each charge, which is the lowest that it found, except that one with a spread carrier has to be 0.7 eV lower to count, and one with a carrier trapped elsewhere 0.5 eV. Charges that weren't tried can be lower, as the film itself can trap further carriers. A bond is any contact within 0.45 Å of the covalent radii's sum that no third atom bridges at over 80°. Formation energies have the Fermi level at the method's own valence edge, and exchange atoms with hcp Hf and hcp Y. They leave out what the glass itself gained, where undoing the defect shows a gain. If the Hf held all the change, its formal valence would be the charge plus 3. An atom's spin or share is that in its Voronoi cell.", "charges_tried": ["+1", "0", "−1"], "site": "5 of 6", "place_angstrom": [8.31, 6.74, 4.47], "bonds_of_the_Y_that_was_there_in_r2scan": "O at 2.19, O at 2.24, O at 2.24, O at 2.25, O at 2.26, O at 2.48 Å", "the_host_cells_atoms_by_number_of_bonds_in_r2scan": {"O": {"3": 5, "4": 52, "5": 5, "6": 1}, "Y": {"5": 7, "6": 26, "7": 9}}, "structure_before_relaxing_made_from_the_r2scan_host": {"lattice_angstrom": [[11.606, -0.071, -0.115], [-0.07, 11.748, 0.019], [-0.113, 0.019, 11.492]], "positions_angstrom": {"O1": [10.02, 11.46, 0.29], "O2": [5.83, 6.68, 4.53], "O3": [5.12, 6.99, 0.14], "O4": [5.86, 2.16, 5.34], "O5": [7.75, 8.79, 0.05], "O6": [5.95, 8.96, 6.65], "O7": [10.16, 11.5, 8.87], "O8": [7.33, 9.49, 8.81], "O9": [3.07, 3.75, 8.38], "O10": [5.1, 6.6, 9.06], "O11": [9.35, 2.87, 2.49], "O12": [8.07, 8.99, 4.51], "O13": [7.64, 5.45, 11.16], "O14": [9.3, 3.18, 8.11], "O15": [1.24, 4.76, 2.59], "O16": [7.51, 0.63, 9.1], "O17": [7.93, 6.79, 2.24], "O18": [1.16, 11.25, 11.47], "O19": [6.03, 9.17, 2.44], "O20": [0.23, 3.73, 6.17], "O21": [3.71, 4.1, 11.32], "O22": [0.75, 6.33, 7.71], "O23": [4.55, 1.02, 8.85], "O24": [3.56, 6.6, 2.32], "O25": [1.36, 7.39, 4.32], "O26": [1.28, 2.33, 0.4], "O27": [5.48, 4.69, 6.63], "O28": [10.47, 6.17, 4.54], "O29": [8.05, 6.95, 6.63], "O30": [3.5, 7.1, 6.79], "O31": [1.9, 6.81, 10.3], "O32": [2.93, 2.12, 5.91], "O33": [4.46, 9.83, 8.83], "O34": [0.55, 2.98, 9.22], "O35": [1.55, 0.53, 8.9], "O36": [5.76, 4.65, 2.21], "O37": [11.71, 2.28, 3.41], "O38": [7.71, 11.38, 6.36], "O39": [3.32, 11.13, 2.91], "O40": [9.93, 2.49, 11.21], "O41": [8.01, 4.54, 4.17], "O42": [1.34, 8.44, 1.75], "O43": [7.36, 2.76, 0.34], "O44": [10.38, 8.77, 10.64], "O45": [3.64, 4.59, 4.29], "O46": [10.52, 8.72, 7.36], "O47": [6.99, 11.58, 0.38], "O48": [9.33, 1.84, 5.33], "O49": [1.23, 9.65, 5.9], "O50": [4.47, 11.13, 6.07], "O51": [4.02, 9.57, 11.51], "O52": [10.23, 5.37, 1.35], "O53": [5.89, 11.7, 3.49], "O54": [3.1, 2.28, 2.96], "O55": [11.45, 0.51, 6.31], "O56": [3.75, 8.88, 4.64], "O57": [10.14, 8.36, 1.98], "O58": [1.7, 9.36, 8.74], "O59": [6.21, 3.4, 9.33], "O60": [-1.37, 5.92, 9.82], "O61": [0.49, 11.15, 2.89], "O62": [3.98, 0.79, 0.1], "O63": [8.89, 11.62, 3.09], "Y64": [11.05, 4.48, 8.16], "Y65": [1.29, 2.04, 7.31], "Y66": [5.9, 6.76, 6.98], "Y67": [10.87, 0.44, 4.15], "Y68": [3.0, 7.7, 0.5], "Y69": [3.5, 4.34, 1.99], "Y70": [5.75, 9.66, 4.62], "Y71": [9.14, 1.1, 7.5], "Y72": [5.92, 11.11, 7.82], "Y73": [2.93, 10.94, 10.0], "Y74": [8.73, 1.19, 1.16], "Y75": [2.66, 2.59, 10.25], "Y76": [5.09, 10.95, 1.5], "Y77": [8.31, 9.07, 6.86], "Y78": [11.31, 3.44, 1.38], "Y79": [1.81, 3.44, 4.46], "Y80": [5.71, 8.55, 10.22], "Y81": [5.97, 1.46, 10.52], "Y82": [1.9, 9.57, 3.72], "Y83": [8.55, 10.51, 10.28], "Y84": [10.03, 3.69, 4.56], "Y85": [9.22, 7.06, 0.11], "Y86": [4.16, 0.9, 4.5], "Y87": [3.44, 6.72, 4.57], "Y88": [11.41, 0.99, 10.36], "Y89": [11.44, 9.84, 0.88], "Y90": [5.53, 5.09, 10.64], "Y91": [0.03, 6.72, 2.7], "Y92": [8.25, 9.46, 2.32], "Y93": [2.88, 5.96, 8.52], "Y94": [5.84, 4.29, 4.56], "Y95": [0.21, 10.6, 7.73], "Y96": [4.86, 2.85, 7.46], "Y97": [8.44, 3.7, 10.05], "Y98": [0.1, 7.53, 6.05], "Y99": [5.78, 7.0, 2.2], "Y100": [7.98, 4.49, 1.81], "Y101": [2.11, 0.73, 1.7], "Y102": [7.55, 0.89, 4.58], "Y103": [3.33, 9.3, 6.91], "Y104": [0.04, 7.68, 9.42], "Hf105": [8.31, 6.74, 4.47]}}, "gap_in_hse06_ev": 5.01, "gap_in_r2scan_ev": 3.98, "levels": [{"charges": "+1/0", "above_valence_edge_in_hse06_ev": 4.47, "below_conduction_edge_in_hse06_ev": 0.54, "above_valence_edge_in_r2scan_ev": 3.67, "notes_on_hse06": ["Here a carrier lies mainly on the film's atoms beyond the defect's first neighbours at charge 0, in a trap that the film has anyway or that the defect made."]}, {"charges": "0/−1", "above_valence_edge_in_hse06_ev": 4.74, "below_conduction_edge_in_hse06_ev": 0.27, "above_valence_edge_in_r2scan_ev": 3.88, "notes_on_hse06": ["Here a carrier lies mainly on the film's atoms beyond the defect's first neighbours at charge 0 and −1, in a trap that the film has anyway or that the defect made."]}], "states_in_hse06": [{"charge": "+1", "unpaired_electrons": 0, "lowest_of_the_charges_tried_at_fermi_levels": "below 4.47 eV", "formation_energy_in_r2scan_ev": -2.83, "correction_included_in_hse06_ev": 0.18, "bonds_of_the_added_Hf": "O at 2.03, O at 2.07, O at 2.09, O at 2.09, O at 2.10, O at 2.32 Å", "unpaired_electrons_tried_in_either_method": [0], "starts": {"HSE06": 1, "r²SCAN": 8}, "largest_force_ev_per_angstrom": 0.012, "relaxed_positions_of_atoms_that_moved_over_0.15_angstrom": {"O12": [8.11, 8.82, 4.5], "O17": [7.94, 6.82, 2.42], "O28": [10.28, 6.38, 4.51]}}, {"charge": "0", "unpaired_electrons": 1, "carriers": "some trapped elsewhere in the film", "lowest_of_the_charges_tried_at_fermi_levels": "above 4.47 eV and below 4.74 eV", "formation_energy_in_r2scan_ev": 0.83, "bonds_of_the_added_Hf": "O at 2.02, O at 2.06, O at 2.09, O at 2.10, O at 2.10, O at 2.31 Å", "atoms_with_most_spin": [{"atom": "Y67", "spin": 0.2, "from_the_added_atom_angstrom": 6.0, "bonds": "O at 2.19, O at 2.20, O at 2.23, O at 2.34, O at 2.41 Å"}, {"atom": "Y77", "spin": 0.13, "from_the_added_atom_angstrom": 3.3, "bonds": "O at 2.22, O at 2.27, O at 2.31, O at 2.35, O at 2.39, O at 2.41 Å"}, {"atom": "Y95", "spin": 0.12, "from_the_added_atom_angstrom": 6.0, "bonds": "O at 2.17, O at 2.19, O at 2.28, O at 2.29, O at 2.30, O at 2.73 Å"}], "unpaired_electrons_tried_in_either_method": [1], "starts": {"HSE06": 2, "r²SCAN": 11}, "largest_force_ev_per_angstrom": 0.021, "relaxed_positions_of_atoms_that_moved_over_0.15_angstrom": {"O12": [8.03, 8.81, 4.46], "O17": [7.94, 6.8, 2.41], "O28": [10.27, 6.39, 4.49], "O31": [1.96, 6.94, 10.25], "O32": [3.04, 2.25, 5.96], "O34": [0.57, 3.13, 9.25], "O35": [1.63, 0.74, 9.0], "O55": [11.92, 0.6, 6.11], "O58": [1.65, 9.53, 8.67], "Y65": [1.38, 2.16, 7.35], "Y71": [9.0, 1.11, 7.55], "Y95": [0.16, 10.67, 7.54]}}, {"charge": "−1", "unpaired_electrons": 2, "carriers": "some trapped elsewhere in the film", "lowest_of_the_charges_tried_at_fermi_levels": "above 4.74 eV", "formation_energy_in_r2scan_ev": 4.71, "correction_included_in_hse06_ev": 0.03, "bonds_of_the_added_Hf": "O at 2.03, O at 2.08, O at 2.08, O at 2.09, O at 2.09, O at 2.29 Å", "atoms_with_most_spin": [{"atom": "Y102", "spin": 0.25, "from_the_added_atom_angstrom": 5.9, "bonds": "O at 2.13, O at 2.19, O at 2.26, O at 2.26, O at 2.29 Å"}, {"atom": "Y67", "spin": 0.18, "from_the_added_atom_angstrom": 5.9, "bonds": "O at 2.20, O at 2.25, O at 2.25, O at 2.27, O at 2.38 Å"}, {"atom": "Y77", "spin": 0.12, "from_the_added_atom_angstrom": 3.3, "bonds": "O at 2.21, O at 2.26, O at 2.35, O at 2.37, O at 2.38, O at 2.41 Å"}, {"atom": "Y94", "spin": 0.12, "from_the_added_atom_angstrom": 3.5, "bonds": "O at 2.13, O at 2.24, O at 2.25, O at 2.29, O at 2.40, O at 2.49 Å"}], "other_minima": [{"uncorrected_energy_over_this_in_hse06_ev": 0.12, "unpaired_electrons": 0}, {"uncorrected_energy_over_this_in_hse06_ev": 0.24, "unpaired_electrons": 2}], "unpaired_electrons_tried_in_either_method": [0, 2], "starts": {"HSE06": 4, "r²SCAN": 14}, "largest_force_ev_per_angstrom": 0.04, "relaxed_positions_of_atoms_that_moved_over_0.15_angstrom": {"O11": [9.53, 3.0, 2.51], "O12": [7.97, 8.82, 4.43], "O23": [4.71, 1.03, 8.75], "O27": [5.63, 4.67, 6.58], "O28": [10.25, 6.35, 4.5], "O29": [8.09, 6.95, 6.47], "O37": [11.93, 1.98, 3.24], "O41": [8.03, 4.68, 4.25], "O46": [10.53, 8.66, 7.53], "O53": [5.81, 11.59, 3.58], "O61": [0.41, 11.01, 2.93], "O62": [4.08, 0.81, -0.04], "Y67": [10.81, 0.29, 4.22], "Y101": [1.87, 0.8, 1.92]}}]}